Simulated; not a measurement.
{"formula": "Cd2Sn2Sb3As", "space_group": "C2", "property": "Seebeck coefficient against doping and temperature", "of": {"carriers": "holes"}, "method": {"name": "Boltzmann equation at a constant relaxation time, on HSE06's bands with spin–orbit coupling, as our own script fitted them to its levels and r²SCAN's", "program": "The DFT code and BoltzTraP2 26.3.1", "known_error": "In our tests on five undoped semimetals at 300 K, it had the wrong sign in two, and missed the measured coefficients by 8 to 79 μV/K, while it gave another, Fe₂VAl, a false gap of about 1 eV. In later tests with the DFT code on ScAs and WSi₂, whose bands overlap by over 1 eV, it had the right signs, and missed their small coefficients by up to 7 μV/K. In our tests on 16 doped crystals with gaps under 1 eV in r²SCAN, it missed 66 measured coefficients by 20 μV/K in the median, and nine in ten by under 70."}, "notes": ["BoltzTraP2 interpolated the bands from 405 k-points that symmetry leaves distinct, and misses further points near the edges by about 8 meV.", "The undoped values hang on the gap, and the coefficient above all on the assumption that electrons and holes have the same relaxation time.", "Each mass is that of one parabolic band with as many holes and the same conductivity or Seebeck coefficient. Those are of the holes alone, and count the undoped crystal's own among them.", "The values without an axis are for grains of all orientations side by side. In so low a symmetry the axes are the conductivity's principal ones, which are found anew at each doping and temperature.", "While one sign of carrier conducts, the coefficient depends on how the relaxation time changes with energy, and not on its length. The second set of values has scattering in proportion to the density of states, which in doped crystals missed measurements by more, nearly always falling short, and sometimes had the wrong sign.", "Doping only moves the Fermi level in the static crystal's bands, which is crude at 10²¹ per cm³. Phonon drag and polarons are left out, and whether the crystal can be so doped or so heated isn't calculated."], "caution": "Some of these results are doubtful; see the notes after them.", "structure": {"cell": {"a": 14.137, "b": 6.447, "c": 6.411, "beta": 116.45}, "sites": [["Cd", "4c", 0.1186, 0, 0.8557], ["Sn", "4c", 0.1219, 0.5242, 0.3823], ["Sb", "2a", 0, 0.2658, 0], ["Sb", "4c", 0.2497, 0.2648, 0.7544], ["As", "2b", 0, 0.7587, 0.5]], "relaxed_in": "r²SCAN+rVV10", "starting_structure": "a calculated one from the Open Quantum Materials Database"}, "values": {"net_doping_per_cm3": [1e+18, 1e+19, 1e+20, 1e+21], "seebeck_coefficient_microvolt_per_K": {"300 K": [148, 176, 74, null], "600 K": [-30, 212, 134, null], "900 K": [-52, 120, 180, 77]}, "seebeck_coefficient_with_scattering_by_density_of_states_microvolt_per_K": {"300 K": [-175, -56, 36, null], "600 K": [-73, -150, 9, null], "900 K": [-47, -92, -88, 8]}, "seebeck_coefficient_by_axis_microvolt_per_K": {"best conducting": {"300 K": [167, 163, 70, null], "600 K": [-22, 207, 128, null], "900 K": [-43, 124, 174, 74]}, "second": {"300 K": [147, 185, 76, null], "600 K": [-28, 219, 136, null], "900 K": [-54, 124, 182, 75]}, "third": {"300 K": [112, 189, 79, null], "600 K": [-44, 210, 141, null], "900 K": [-62, 108, 188, 81]}}, "conductivity_over_relaxation_time_1e18_per_ohm_m_s": {"300 K": [0.16, 0.93, 7.3, null], "600 K": [0.63, 0.94, 7.0, null], "900 K": [1.4, 1.3, 6.6, 49]}, "conductivity_over_relaxation_time_by_axis_1e18_per_ohm_m_s": {"best conducting": {"300 K": [0.23, 1.3, 9.1, null], "600 K": [0.79, 1.2, 8.7, null], "900 K": [1.7, 1.7, 8.2, 57]}, "second": {"300 K": [0.14, 0.82, 7.0, null], "600 K": [0.57, 0.86, 6.7, null], "900 K": [1.3, 1.2, 6.4, 47]}, "third": {"300 K": [0.12, 0.62, 5.7, null], "600 K": [0.53, 0.71, 5.6, null], "900 K": [1.2, 1.1, 5.4, 43]}}, "undoped_seebeck_coefficient_microvolt_per_K": {"300 K": -93, "600 K": -74, "900 K": -70}, "undoped_seebeck_coefficient_with_scattering_by_density_of_states_microvolt_per_K": {"300 K": -91, "600 K": -54, "900 K": -41}, "undoped_seebeck_coefficient_by_axis_microvolt_per_K": {"best conducting": {"300 K": -84, "600 K": -68, "900 K": -61}, "second": {"300 K": -97, "600 K": -75, "900 K": -73}, "third": {"300 K": -104, "600 K": -83, "900 K": -78}}, "undoped_conductivity_over_relaxation_time_1e18_per_ohm_m_s": {"300 K": 0.21, "600 K": 0.73, "900 K": 1.5}, "undoped_conductivity_over_relaxation_time_by_axis_1e18_per_ohm_m_s": {"best conducting": {"300 K": 0.26, "600 K": 0.91, "900 K": 1.8}, "second": {"300 K": 0.18, "600 K": 0.66, "900 K": 1.4}, "third": {"300 K": 0.17, "600 K": 0.63, "900 K": 1.3}}, "undoped_carriers_of_each_sign_per_cm3": {"300 K": 1.8e+17, "600 K": 1e+18, "900 K": 3.1e+18}, "fermi_level_below_the_valence_band_top_eV": {"300 K": [-0.03, 0.04, 0.17, null], "600 K": [-0.11, -0.01, 0.15, null], "900 K": [-0.18, -0.09, 0.12, 0.49]}, "conductivity_mass_in_electron_masses": {"300 K": [0.27, 0.31, 0.39, null], "600 K": [0.34, 0.35, 0.4, null], "900 K": [0.39, 0.39, 0.43, 0.58]}, "seebeck_mass_in_electron_masses": {"300 K": [0.32, 0.37, 0.55, null], "600 K": [0.45, 0.47, 0.56, null], "900 K": [0.53, 0.54, 0.61, 0.88]}, "highest_power_factor_over_relaxation_time_1e10_W_per_m_K2_s": {"300 K": 4.0, "600 K": 14, "900 K": 29}, "doping_at_that_power_factor_per_cm3": {"300 K": 9e+19, "600 K": 9e+20, "900 K": 9e+20}, "seebeck_coefficient_at_that_power_factor_microvolt_per_K": {"300 K": 80, "600 K": 54, "900 K": 80}, "with_a_coefficient_of_at_least_100_microvolt_per_K": {"highest_power_factor_over_relaxation_time_1e10_W_per_m_K2_s": {"300 K": 3.8, "600 K": 13, "900 K": 28}, "doping_at_that_power_factor_per_cm3": {"300 K": 5e+19, "600 K": 2e+20, "900 K": 5e+20}, "seebeck_coefficient_at_that_power_factor_microvolt_per_K": {"300 K": 101, "600 K": 103, "900 K": 100}}, "gap_of_these_bands_eV": 0.04}, "ground_state": {"method": "r²SCAN+rVV10", "program": "dft", "energy_above_hull_meV_per_atom": 9, "magnetic_order": "none"}, "notes_on_the_results": {"notes": ["The bands are r²SCAN's, corrected by a fit to HSE06's own levels at 61 k-points. Near the edges the fit misses a point that is left out of it by about 29 meV, on average.", "The bands have a gap of 0.04 eV, against a gap of 0.02 eV in r²SCAN with spin–orbit coupling. A narrow gap or an overlap can change much with the method, and these results with it. HSE06 was made self-consistent on a thin k-mesh, which can widen a narrow gap by about 0.05 eV.", "Within 0.3 eV of their top, the valence bands have maxima at a point near k = (0, 0, 0.03) (one valley, with one spin) and at a point near k = (0, 0.03, 0.03) (one valley, with one spin, 0.03 eV lower). Here k is in the reciprocal axes of the conventional cell. Valleys with a barrier of under 15 meV between them count as one. Where the coupling parts the spins, a valley that is named for a point may lie beside it.", "If the real crystal has a gap, even HSE06 may leave it too narrow or closed, since the structure was relaxed without one, which can move the bonds that set it.", "The undoped crystal's own electrons and holes change the coefficient by 10 μV/K or more up to 10¹⁸ per cm³ at 300 K, up to 10¹⁹ at 600 K and up to 10¹⁹ at 900 K, and the second set's often at heavier doping and lower temperature too. Those values, of which some even have their sign reversed, hang on the gap, and on giving electrons and holes the same relaxation time.", "A null Seebeck coefficient at one doping is where the Fermi level would lie over 0.5 eV beyond the gap, which wasn't calculated.", "The highest power factor is sought among the dopings of 10¹⁷ to 10²¹ per cm³ that give the coefficient the carriers' own sign, and leave the Fermi level within 0.5 eV of the gap. At 600 K it is still rising at one of those limits. At 300, 600 and 900 K its coefficient is under 100 μV/K in size, so the carriers' own conduction of heat would leave a poor thermoelectric.", "The remaining notes are on the crystal's structure and ground state.", "The ground state's bands, in r²SCAN+rVV10, touch or overlap only slightly, and that functional can close a real gap."]}, "run_times": {"this_property": ["r²SCAN single point (8 atoms, 32 k-points): 9 s on 4 vCPUs (AMD EPYC).", "r²SCAN single point (8 atoms, 320 k-points): 18 s on 16 vCPUs (AMD EPYC).", "r²SCAN single point with band energies (8 atoms, 200 k-points, bands at 242 k-points): 27 s on 16 vCPUs (AMD EPYC).", "r²SCAN single point with band energies, 3 runs (8 atoms, 200 k-points): from 30 s (bands at 4 k-points) to 35 s (bands at 16 k-points) on 4 vCPUs (AMD EPYC), summing to 97 s.", "r²SCAN+SOC single point with band energies, 9 runs (8 atoms, 200 k-points): from 32 s (bands at 7 k-points) to 68 s (bands at 88 k-points) on 16 vCPUs (AMD EPYC), summing to 8.4 min.", "Gaussian-process model of a hybrid's correction to the bands, 5 runs: 2 to 3 s each on 4 vCPUs (AMD EPYC), summing to 13 s.", "HSE06+SOC single point with band energies, 4 runs (8 atoms, 16 k-points, light settings): from 6.7 min (bands at 12 k-points) to 12 min (bands at 18 k-points) on 16 vCPUs (AMD EPYC), summing to 37 min.", "BoltzTraP2, band interpolation and Boltzmann transport (8 atoms, 10 bands, 405 irreducible k-points): 18 s on 4 vCPUs (AMD EPYC).", "BoltzTraP2, band interpolation and search for valleys (8 atoms, 10 bands, 405 irreducible k-points): 15 s on 4 vCPUs (AMD EPYC).", "Together these used 12 vCPU-hours."]}}